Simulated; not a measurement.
{"formula": "BaYCuCoO5", "space_group": "P4/nmm", "property": "magnetic ordering temperature, exchange couplings and magnons", "method": {"name": "r²SCAN linear response, with a classical Monte Carlo", "program": "The DFT code and UppASD 6.0.2"}, "notes": ["The spins are turned slightly, with all the electrons free to relax, and the energy is mapped on E = −Σ J e·e over pairs of unit vectors, so a positive J favours parallel spins.", "The magnons are from linear spin-wave theory without anisotropy.", "The response leaves out the U with which the crystal was relaxed.", "The Curie–Weiss temperature is much rougher than an ordering temperature, and can have the wrong sign where couplings compete.", "A coupling's neighbours are the number of such pairs that an atom of its first site has, on average.", "An element's sites are numbered as they come in the structure.", "The remaining notes are on the crystal's structure and ground state.", "In our tests on ten oxides and oxychlorides of divalent Cu, the gap in r²SCAN with a U missed measured ones by 0.4 eV on average, and was from 1.0 too narrow to 0.4 too wide.", "r²SCAN+U can choose the wrong magnetic order, or give one to a crystal that really has none.", "Where Cu is beyond divalent, the gap and the moments can be false: r²SCAN with a U gave both to LaCuO₃, whose films are paramagnetic metals (Wang et al., arXiv:2504.07369, 2025)."], "values": {"neel_temperature_K": 403, "mean_field_temperature_K": 628, "curie_weiss_temperature_K": -90, "model_keeps_the_order": true, "magnon_bandwidth_meV": 342, "fastest_magnon_speed_km_per_s": 29, "slowest_magnon_speed_km_per_s": 11, "mean_spins_with_what_they_induce_μB": {"Cu": 0.7, "Co": 3.56}, "chief_couplings": [{"pair": "Cu–Co", "distance_Å": 3.5, "neighbours": 1, "spins": "opposed", "J_meV": 1.9}, {"pair": "Cu–Co", "distance_Å": 3.89, "neighbours": 4, "spins": "opposed", "J_meV": -32.1}, {"pair": "Cu–Co", "distance_Å": 4.05, "neighbours": 1, "spins": "parallel", "J_meV": 12.2}, {"pair": "Co–Co", "distance_Å": 5.41, "neighbours": 4, "spins": "opposed", "J_meV": -3.5}, {"pair": "Co–Co", "distance_Å": 5.41, "neighbours": 4, "spins": "parallel", "J_meV": 0.1}, {"pair": "Co–Co", "distance_Å": 5.49, "neighbours": 4, "spins": "parallel", "J_meV": 8.6}, {"pair": "Co–Co", "distance_Å": 7.54, "neighbours": 2, "spins": "opposed", "J_meV": -2.8}, {"pair": "Cu–Cu", "distance_Å": 5.49, "neighbours": 4, "spins": "parallel", "J_meV": -2.7}]}, "structure": {"origin_choice": 2, "cell": {"a": 5.487, "c": 7.543}, "sites": [["Ba", "2a", 0.75, 0.25, 0], ["Y", "2b", 0.75, 0.25, 0.5], ["Cu", "2c", 0.25, 0.25, 0.286], ["Co", "2c", 0.25, 0.25, 0.7497], ["O", "2c", 0.25, 0.25, 0.9868], ["O", "8j", 0.0022, 0.0022, 0.6865]], "relaxed_in": "r²SCAN+U (U = 3 eV on Cu and 2.3 eV on Co)", "starting_structure": "a calculated one from the Alexandria database"}, "ground_state": {"method": "r²SCAN+U", "program": "dft", "energy_above_hull_meV_per_atom": 5, "magnetic_order": "antiferromagnetic"}, "notes_on_the_results": {"notes": ["In this calculation it is an insulator. The moment on O1 (0.35 μB) counts as induced, and not as a spin. Induced moments are by Hirshfeld's partitioning.", "All of one atom's couplings add up to: Cu +119, Co +195 meV. In such a sum each counts as positive where it favours this order. The model fades them out between 7 and 14 Å, and each sum is of the faded ones, though the chief couplings are given whole. In the model, parallel spins lie 133 meV per spin above this order, with the structure held.", "In the model this order is stable against every small turn, so no spiral, canting or other order lies lower.", "The response is on a k-mesh of 72 points, with a smearing of 0.05 eV.", "With the same couplings, quantum spins that all had one S would have mean-field and Curie–Weiss temperatures (S + 1)/S times as large as these classical ones. But the model's moments differ in size, and if the real spins do too, no such factor holds.", "On Cu, r²SCAN's magnons are probably too high, as Sr₂CuO₂Cl₂'s are by nearly half."]}, "run_times": {"this_property": ["r²SCAN single point (36 atoms, 32 k-points, spin-polarised, light settings): 66 s on 4 vCPUs (AMD EPYC).", "r²SCAN single point with exchange couplings (36 atoms, 72 k-points, spin-polarised): 11 min on 16 vCPUs (Intel Xeon).", "UppASD, classical Heisenberg Monte Carlo temperature scan with the model's ground state and spin waves (8 spins and 808 couplings per cell, supercells of some thousands of spins): 6.8 min on 2 vCPUs (AMD EPYC).", "Together these used 3.3 vCPU-hours."]}}